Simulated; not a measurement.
{"formula": "KNaMoF6", "space_group": "P-31c", "property": "refractive index and optical absorption", "method": {"name": "r²SCAN+U by independent particles, moved to HSE06's gap, without excitons, local fields, phonons or spin–orbit coupling", "program": "dft", "known_error": "We have no test on magnets, and in our tests on 54 other crystals with direct gaps over 1.2 eV, it missed the refractive index measured below the gap by 3% on average."}, "notes": ["In a magnet one shift for all transitions is crude, and those within an ion's own shell, which colour many such crystals, are missing.", "The onsets share the error of HSE06's gap. In our one test on a magnet of a 4d or 5d metal HSE06's gap was about 2 eV wider than the measured one, and in 44 magnetic insulators of 3d metals it missed by 0.7 eV on average.", "The remaining notes are on the crystal's structure and ground state.", "The gap in r²SCAN+U may be too narrow, but a U on Mo or W can also open a gap in a crystal that is really a metal.", "r²SCAN+U can choose the wrong magnetic order, or give one to a crystal that really has none."], "caution": "The crystal's structure or ground state is in some doubt; see the notes after the results.", "structure": {"cell": {"a": 5.704, "c": 10.977}, "sites": [["K", "2b", 0, 0, 0], ["Na", "2c", "1/3", "2/3", 0.25], ["Mo", "2d", "2/3", "1/3", 0.25], ["F", "12i", 0.0441, 0.3888, 0.6479]], "relaxed_in": "r²SCAN+U (U = 2.7 eV on Mo)", "starting_structure": "a calculated one from the Alexandria database"}, "values": {"refractive_index_at_long_wavelengths": 1.45, "electronic_permittivity": 2.11, "refractive_index_at_589_nm": 1.47, "refractive_index_at_589_nm_by_polarisation": {"across c": 1.47, "along c": 1.46}, "birefringence_at_long_wavelengths": 0.016, "birefringence_at_589_nm": 0.016, "abbe_number": null, "onset_of_direct_absorption_at_1_per_μm_eV": 5.52, "onset_above_band_gap_eV": 3.24, "onset_of_direct_absorption_at_10_per_μm_eV": 5.85, "direct_absorption_at_589_nm_per_μm": 0, "efficiency_of_an_ideal_solar_cell_0.5_μm_thick_by_direct_absorption_percent": 0.5}, "ground_state": {"method": "r²SCAN+U", "program": "dft", "energy_above_hull_meV_per_atom": 22, "magnetic_order": "ferromagnetic", "kind_of_order_is_decided_in_this_method": false}, "notes_on_the_results": {"notes": ["Every transition is moved up by 0.33 eV, which makes the least direct gap 2.29 eV, as in HSE06. That is also its band gap, to within 0.02 eV.", "The transition across r²SCAN+U's least direct gap, at Γ, is forbidden or nearly so: its Kane energy 2|p|²/m is under 0.01 eV. No transition at that point up to 3.0 eV higher has a mean Kane energy of 1 eV.", "Direct absorption that is under 1 per μm, but can still matter in a thick piece, begins at the least direct gap of 2.29 eV.", "Up to 9 eV, the mean ε₂, smoothed by 0.1 eV, has peaks of 1.7 at 6.0 eV, 1.3 at 7.0 eV and 2.4 at 8.1 eV.", "The mean index rises by 0.0075 from 656 to 486 nm, for an Abbe number of 62.7, which doesn't count, since the crystal absorbs at or near those wavelengths.", "Sunlight (AM1.5G) offers 9.3 mA/cm² above the band gap of 2.28 eV, of which a film 500 nm thick on a mirror, with no reflection at its front, absorbs 0.3. With only the radiative loss of a perfect absorber with that gap, a film's efficiency would be 0.5%.", "The remaining notes are on the crystal's structure and ground state.", "The magnetic order is undecided, since the lowest states are too close to rank with confidence."]}, "run_times": {"this_property": ["HSE06 single point, 2 runs (18 atoms, 32 k-points, spin-polarised): 33 to 35 s each on 16 vCPUs.", "PBEsol+U single point, 2 runs (18 atoms, 12 k-points, spin-polarised): 8 s each on 4 vCPUs (Intel Xeon).", "PBEsol+U search for the lowest filling of the orbitals (18 atoms, 12 k-points, spin-polarised, light settings): 48 s on 4 vCPUs (Intel Xeon).", "r²SCAN+U single point with independent-particle optics (18 atoms, 196 k-points, 149 bands, k·p interpolation between the k-points, spin-polarised): 76 s on 16 vCPUs (Intel Xeon).", "r²SCAN+U single point with independent-particle optics (18 atoms, 196 k-points, 1 k-point for the optics, 38 empty bands, spin-polarised): 28 s on 16 vCPUs (Intel Xeon).", "Together these used 50 vCPU-minutes."]}}